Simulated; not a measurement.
{"formula": "K3Sr2US6", "space_group": "C2/m", "property": "magnetic ordering temperature, exchange couplings and magnons", "method": {"name": "r²SCAN+rVV10 fit to collinear orders' energies, with a classical Monte Carlo", "program": "The DFT code and UppASD 6.0.2", "known_error": "Our tests had too few crystals with such spins to give its error."}, "notes": ["These values belong to the calculated collinear order, which may well not be the real one, and another order would have others.", "The couplings are from the energies of collinear orders, with the relaxed crystal held. 10 runs were made, in cells of up to 24 atoms. The k-meshes have 16 to 20 points.", "The Curie–Weiss temperature is much rougher than an ordering temperature, and can have the wrong sign where couplings compete.", "With the same couplings, quantum spins S would have mean-field and Curie–Weiss temperatures (S + 1)/S times as large as these classical ones.", "The remaining notes are on the crystal's structure and ground state.", "A partly filled 5f shell has several states in r²SCAN, and a calculation can end in one that is up to 0.1 eV per atom above the lowest, with another gap and another ranking of the magnetic orders.", "The ground state's moments on uranium are the spins alone, without the orbital moments that spin–orbit coupling brings. The real moments on uranium, and their order, may be quite different, or they may vanish.", "r²SCAN puts the filled 5f levels of uranium too high and the empty ones too low, so the real gap may be much wider than r²SCAN's.", "With spin–orbit coupling a gap in r²SCAN+rVV10 is usually too narrow, so it needn't be nearer the real one than the gap without.", "r²SCAN+rVV10 can choose the wrong magnetic order, or give one to a crystal that really has none."], "caution": "Some of these results are doubtful; see the notes after them.", "structure": {"cell": {"a": 7.298, "b": 12.623, "c": 7.625, "beta": 108.71}, "sites": [["K", "2a", 0, 0, 0], ["K", "4g", 0, 0.328, 0], ["Sr", "4h", 0, 0.1663, 0.5], ["U", "2d", 0, 0.5, 0.5], ["S", "4i", 0.2716, 0, 0.7088], ["S", "8j", 0.2201, 0.3499, 0.7093]], "relaxed_in": "r²SCAN+rVV10", "starting_structure": "a calculated one from the Alexandria database"}, "values": {"curie_temperature_K": null}, "ground_state": {"method": "r²SCAN+rVV10", "program": "dft", "energy_above_hull_meV_per_atom": 0, "magnetic_order": "ferromagnetic", "kind_of_order_is_decided_in_this_method": false}, "notes_on_the_results": {"notes": ["The fit is too poor for any of the figures below to be given as a value. Such a misfit comes from couplings of more than two spins, from orbitals that are filled differently in different orders, or from longer couplings than could be fitted.", "They are fitted to E = −Σ J e·e over pairs of unit vectors, so a positive J favours parallel spins. There are 4 couplings, out to 8.7 Å, which take in those of longer bonds. Of the couplings, 3 are too small to tell from none, and taken as none. The fit misses the energies by 0.09 meV per spin, where those energies span 0.36 meV per spin. The spins are U 1.0 μB, by the orders' net moments. Spin–orbit coupling is left out, and the functional describes the f moments of U badly, so what follows may be far from the truth.", "The chief couplings in meV, each with the first atom's number of such neighbours: U–U −0.13 (2 at 8.70 Å).", "All of one atom's couplings add up to: U −0.25 meV.", "Cooled in UppASD, the model ends in a spiral or canted state, 0.25 meV per spin below this order. In that state the U–U pairs at 8.70 Å that are parallel in this order have a mean cosine of −1.00.", "In a classical Monte Carlo (UppASD) it is disordered even at a twenty-fifth of the 0.97 K of mean field, so no ordering temperature or magnons are given. Its couplings of over a twentieth of the strongest join the spins only into chains. The Curie–Weiss temperature is −0.97 K for these classical spins.", "The remaining notes are on the crystal's structure and ground state.", "The magnetic order is undecided, since the lowest states are too close to rank with confidence. The spins lie 7.3 Å or more apart and hardly couple, so they would be paramagnetic at all but the lowest temperatures."]}, "run_times": {"this_property": ["r²SCAN+rVV10 single point, 10 runs (24 atoms, spin-polarised): from 11 s (20 k-points) to 23 s (18 k-points) on 16 vCPUs, summing to 2.7 min.", "UppASD, classical Heisenberg Monte Carlo temperature scan with the model's ground state (1 spin and 1 coupling per cell, supercells of some thousands of spins): 15 s on 16 vCPUs (AMD EPYC).", "Together these used 48 vCPU-minutes."]}}